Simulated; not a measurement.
{"subject": "A step of wet etching: the Al–N bond of [Al(OH)₃–NH₂]⁻, attacked in water by HCl, with 3 further water molecules", "context": "The cluster is a free molecule that stands for one site of AlN in an alkali, with no lattice to hold it. A metal starts with at most four neighbours here, fewer than it has in many solids, and so may react far more easily than its film. Its levels include its uptake of water, which is taken to be fast, so they aren't like for like with a nonmetal's. It can take up only the case's own few waters, which it shares with any second metal, so it may still have too few. The etchant is met in hydrochloric acid and the SC-2 clean. Clusters and etchants are crossed systematically, so this needn't be a workable etch, and one step's rate isn't a film's etch rate.", "cluster_smiles": "[OH][Al-:1]([OH])([OH])[NH2:2]", "etchant_smiles": "[ClH:3]", "numbered_atoms": "1 is the centre, 2 leaves it, and 3 or an atom like it attacks. Protons on N, O, S and halogens are free to move, so the names are of the starting forms.", "total_charge": -1, "method": {"search": "A learned potential (OrbMol-v2), with a correction for the solvent that we fitted to DFT, searched at random for the complexes, intermediates and saddles, with protons passing directly or by way of the other molecules. It kept only paths on which the named etchant breaks the named bond, though a water may bind the centre too, and which leave the cluster's other bonds whole. So an attack by another of the molecules, on another bond or on a capping group may be faster. Most of that search ran on a quicker network that we taught to copy the potential, which then refined the lowest. A second search tried more of the waters on each metal, and other ways of sharing them and their protons, at the minima and saddles of the likelier paths, and a third did so again at those that then seemed to decide the barrier. DFT converged those that seemed clearly lower, and ωB97M-V chose among them. B3LYP-D4 binds each of a metal's ligands about 10 kJ/mol more weakly than ωB97M-V. That, and its liking for H₃O⁺, were then allowed for in choosing those forms, the paths and the side wells. All structures are closed shells, so no path by way of radicals, or of the solid's own electrons and holes, was searched.", "structures_and_vibrations": "B3LYP-D4 in PySCF, in a C-PCM continuum of water with SMD's radii (but at least 2 Å for metals), then converged the lowest candidates, followed each saddle downhill to both its ends by relaxations in short steps, and gave the vibrations, by differences of its forces. Its basis is def2-SVP on H to F, and def2-TZVP on heavier atoms without the main groups' f functions, with diffuse functions on N, chalcogens and halogens. Every structure, vibration and energy here is from DFT or beyond. ", "energies": "Final energies are single points by PySCF, in the def2-TZVPD basis with density fitting, in SMD's continuum of water at 25 °C, with SMD18's radii for Br and I and at least 2 Å for each metal. Elements past Kr have def2's scalar-relativistic core potentials, and there is no other relativity, no spin–orbit coupling and no counterpoise correction. The second continuum is C-PCM, with 1.2 times the van der Waals radii (1.32 Å for H, and at least 2.4 Å for metals) and no surface tensions. The values in a vacuum are on the same structures. There most ions with two or more negative charges don't bind their last electrons, which only the basis holds in. CCSD(T) is a composite estimate of its basis limit in a vacuum, with ωB97M-V's solvation energy added: Hartree–Fock in quadruple zeta, MP2's correlation extrapolated from triple and quadruple zeta (both by PySCF), and Psi4's DLPNO-CCSD(T) less its local MP2 in triple zeta, with its normal cut-offs, but for a tight one on pairs and looser ones on triples. The bases are jun-cc-pV(n+d)Z for H, B to F and Al to Cl, cc-pwCVnZ for the d block, and aug-cc-pwCVnZ less its highest diffuse shell for the heavier p block, with core potentials from Cu on. The d block's outer cores and the heavier p block's d shells are correlated, and other cores are frozen. On 14 small reactions of ours, the local approximation was 0.014 eV (0.6% of their mean size) from canonical CCSD(T) on average, and at most 0.04 eV (3%), and bound every complex a little too weakly.", "charges_and_bond_orders": "Charges, Wiberg's bond orders (both in intrinsic atomic orbitals) and frontier levels are ωB97M-V's in SMD. Atoms are numbered by their lines in that point's own structure, and angles are in degrees.", "free_energies": "A free energy adds to each method's energy the zero-point and thermal terms of a rigid rotor and harmonic oscillator, with Grimme's free-rotor entropy for soft modes, at 1 mol/L. Each state is the lowest arrangement that was found for it, with no symmetry number or entropy of conformers, so values are for one bond. Changes of conformer and of hydrogen bonds, the moves of protons away from an intermediate's centre or within the reactants' and products' complexes, and a metal's uptake of water are all taken to be fast.", "barriers_and_rates": "The barrier is the largest rise in free energy along the path, from the separate reactants, their complex, or any intermediate that is reached before that rise's top. B3LYP-D4, with estimated thermal terms, judges which minima off the path are so reached. But where such a minimum seemed deep enough to raise the barrier, and its way in lay within about 30 kJ/mol of that top, ωB97M-V at 25 °C settles it for all methods. Every method's barrier is along the path that is lowest by ωB97M-V, which needn't be its own lowest. Rates are Eyring's, with no tunnelling or recrossing. The continuum is that of pure water at 25 °C at every temperature, which is a rough stand-in for a hot or concentrated bath, and its own entropy is counted in the energy. Bringing molecules together costs a gas's entropy here, so a barrier from the separate reactants probably grows too fast with temperature, by roughly 15 kJ/mol in 100 K, and these rates give no reliable activation energy."}, "known_errors": "These calculations missed their check against measurements, in every method. On 31 measured rates of molecules in water, ωB97M-V's barriers are 13 kJ/mol (17%) off on average, which is over a hundredfold in rate. It orders 49 of 53 clearly different pairs of molecules' rates rightly, but its differences are about as far off as the measured ones are large. Against 19 etch rates of Si, Ge and their compounds, each taken as one site's barrier, it's 27 kJ/mol (30%) off, and orders only 16 of 21 clear pairs rightly, so it doesn't predict selectivities. Its 22 activation energies are 30 kJ/mol (51%) too low on average. No molecule tested an oxidation, fluoride's attack on Si, or any bond of Si or Ge but Si–O, and nothing tested HfO₂, ZrO₂, a low-k film or any III–V compound but AlN. For metals, ωB97M-V's barriers are 15 kJ/mol (29%) too low on average for eight exchanges on dissolved Al and Ga. Against nine etch rates of metals' oxides they are 44 (54%) too low, and order only 8 of 14 clear pairs rightly. In our own tests, three new searches in place of the one, with an earlier and less thorough way of following them up, moved 102 barriers by 4 kJ/mol (6%) on average, 13 of them by over 10, and by at most 26. Converging and vibrating the structures again in a triple-zeta basis on every atom moved 21 smaller cases' barriers by 1.2 kJ/mol (1.4%) on average, and by at most 4. The forces leave out the grid's response. Adding it, on a finer grid, moved 34 structures' free energies by 0.3 kJ/mol on average (0.4% of a typical barrier), and by at most 3.", "separate_reactants": {"about": "The zero of every level is the cluster alone at 1 mol/L, and the etchant together with its waters at 1 mol/L, each in the continuum. That leaves out the coming together of Cl⁻ and H₃O⁺ from a dilute bath, whose free energy is +22 kJ/mol by ωB97M-V at 1 mol/L, from three waters round each. Its metal has taken up no more water there, so the other levels include any that it then binds.", "cluster": {"centre": "Al2", "centre's_charge": 1.45, "centre's_neighbours": [{"atoms": "Al2–N1", "group": "NH₂, which leaves", "length_ang": 1.832, "bond_order": 0.68, "charge": -1.14, "hydrogen_bonds_accepted": 0}, {"atoms": "Al2–O3", "group": "OH", "length_ang": 1.779, "bond_order": 0.58, "charge": -1.02, "hydrogen_bonds_accepted": 0, "angle_from_the_leaving_atom": 110}, {"atoms": "Al2–O4", "group": "OH", "length_ang": 1.782, "bond_order": 0.59, "charge": -1.02, "hydrogen_bonds_accepted": 0, "angle_from_the_leaving_atom": 108}, {"atoms": "Al2–O5", "group": "OH", "length_ang": 1.781, "bond_order": 0.58, "charge": -1.02, "hydrogen_bonds_accepted": 0, "angle_from_the_leaving_atom": 118}], "highest_filled_eV": -8.78, "lowest_empty_eV": 0.698}, "etchant_with_its_waters": {"molecules": "Cl⁻ + H₃O⁺ + 2 H₂O", "highest_filled_eV": -9.665}}, "mechanism": "binding first: the metal takes a new group, beside its waters or in place of one, and the bond breaks afterwards", "lowest_path_found": [{"point": "the reactants' complex", "molecules": "AlH₆NO₃ + Cl⁻ + 3 H₂O", "free_energy_at_25_C_kJ_per_mol": {"ωB97M-V": -109.7, "PBE0-D3(BJ)": -110.8, "r²SCAN-D4": -108.8, "LC-ωPBE-D3(BJ)": -110.5, "CCSD(T)": -114.0, "ωB97M-V in C-PCM": -120.3}, "energy_without_thermal_terms_by_ωB97M-V_kJ_per_mol": -175.7, "centre": "Al2", "centre's_charge": 1.56, "centre's_neighbours": [{"atoms": "Al2–N5", "group": "NH₃, which leaves", "length_ang": 1.944, "bond_order": 0.4, "charge": -0.83, "hydrogen_bonds_accepted": 0}, {"atoms": "Al2–O1", "group": "OH", "length_ang": 1.744, "bond_order": 0.67, "charge": -0.98, "hydrogen_bonds_accepted": 0, "angle_from_the_leaving_atom": 109}, {"atoms": "Al2–O3", "group": "OH", "length_ang": 1.755, "bond_order": 0.61, "charge": -0.95, "hydrogen_bonds_accepted": 1, "angle_from_the_leaving_atom": 101}, {"atoms": "Al2–O4", "group": "OH", "length_ang": 1.761, "bond_order": 0.58, "charge": -0.92, "hydrogen_bonds_accepted": 2, "angle_from_the_leaving_atom": 105}]}, {"point": "saddle 1", "what": "Between the two ends of its descents, Al2–Cl6 forms.", "unstable_mode_per_cm": "32i", "that_mode_mostly_changes": ["Al2–Cl6"], "free_energy_at_25_C_kJ_per_mol": {"ωB97M-V": -100.7, "PBE0-D3(BJ)": -97.8, "r²SCAN-D4": -98.5, "LC-ωPBE-D3(BJ)": -100.2, "CCSD(T)": -100.1, "ωB97M-V in C-PCM": -112.5}, "energy_without_thermal_terms_by_ωB97M-V_kJ_per_mol": -165.8, "centre": "Al2", "centre's_charge": 1.49, "centre's_neighbours": [{"atoms": "Al2–N5", "group": "NH₃, which leaves", "length_ang": 1.953, "bond_order": 0.4, "charge": -0.82, "hydrogen_bonds_accepted": 0}, {"atoms": "Al2–O1", "group": "OH", "length_ang": 1.762, "bond_order": 0.59, "charge": -0.96, "hydrogen_bonds_accepted": 1, "angle_from_the_leaving_atom": 101}, {"atoms": "Al2–O3", "group": "OH", "length_ang": 1.764, "bond_order": 0.58, "charge": -0.95, "hydrogen_bonds_accepted": 1, "angle_from_the_leaving_atom": 101}, {"atoms": "Al2–O4", "group": "OH", "length_ang": 1.746, "bond_order": 0.65, "charge": -0.99, "hydrogen_bonds_accepted": 0, "angle_from_the_leaving_atom": 102}, {"atoms": "Al2–Cl6", "group": "Cl", "length_ang": 3.347, "bond_order": 0.14, "charge": -0.78, "hydrogen_bonds_accepted": 3, "angle_from_the_leaving_atom": 164}]}, {"point": "intermediate 1", "what": "an intermediate with the bond whole, and a new group other than water on the metal", "molecules": "AlH₆NO₃Cl⁻ + 3 H₂O", "free_energy_at_25_C_kJ_per_mol": {"ωB97M-V": -109.1, "PBE0-D3(BJ)": -104.1, "r²SCAN-D4": -105.4, "LC-ωPBE-D3(BJ)": -110.7, "CCSD(T)": -110.8, "ωB97M-V in C-PCM": -122.3}, "energy_without_thermal_terms_by_ωB97M-V_kJ_per_mol": -171.7, "centre": "Al2", "centre's_charge": 1.36, "centre's_neighbours": [{"atoms": "Al2–N5", "group": "NH₃, which leaves", "length_ang": 2.035, "bond_order": 0.34, "charge": -0.8, "hydrogen_bonds_accepted": 0}, {"atoms": "Al2–O1", "group": "OH", "length_ang": 1.789, "bond_order": 0.56, "charge": -0.94, "hydrogen_bonds_accepted": 1, "angle_from_the_leaving_atom": 90}, {"atoms": "Al2–O3", "group": "OH", "length_ang": 1.788, "bond_order": 0.56, "charge": -0.95, "hydrogen_bonds_accepted": 1, "angle_from_the_leaving_atom": 90}, {"atoms": "Al2–O4", "group": "OH", "length_ang": 1.787, "bond_order": 0.56, "charge": -0.96, "hydrogen_bonds_accepted": 1, "angle_from_the_leaving_atom": 90}, {"atoms": "Al2–Cl6", "group": "Cl", "length_ang": 2.49, "bond_order": 0.51, "charge": -0.65, "hydrogen_bonds_accepted": 0, "angle_from_the_leaving_atom": 180}]}, {"point": "saddle 2", "what": "Between the two ends of its descents, Al2–N5 breaks.", "unstable_mode_per_cm": "126i", "that_mode_mostly_changes": ["Al2–N5"], "free_energy_at_25_C_kJ_per_mol": {"ωB97M-V": -70.1, "PBE0-D3(BJ)": -65.5, "r²SCAN-D4": -66.6, "LC-ωPBE-D3(BJ)": -69.1, "CCSD(T)": -74.0, "ωB97M-V in C-PCM": -86.7}, "energy_without_thermal_terms_by_ωB97M-V_kJ_per_mol": -130.6, "centre": "Al2", "centre's_charge": 1.33, "centre's_neighbours": [{"atoms": "Al2–N5", "group": "NH₃, which leaves", "length_ang": 2.79, "bond_order": 0.15, "charge": -0.83, "hydrogen_bonds_accepted": 0}, {"atoms": "Al2–O1", "group": "OH", "length_ang": 1.77, "bond_order": 0.57, "charge": -0.94, "hydrogen_bonds_accepted": 1, "angle_from_the_leaving_atom": 78}, {"atoms": "Al2–O3", "group": "OH", "length_ang": 1.77, "bond_order": 0.57, "charge": -0.95, "hydrogen_bonds_accepted": 1, "angle_from_the_leaving_atom": 79}, {"atoms": "Al2–O4", "group": "OH", "length_ang": 1.788, "bond_order": 0.55, "charge": -0.95, "hydrogen_bonds_accepted": 1, "angle_from_the_leaving_atom": 176}, {"atoms": "Al2–Cl6", "group": "Cl", "length_ang": 2.222, "bond_order": 0.72, "charge": -0.52, "hydrogen_bonds_accepted": 0, "angle_from_the_leaving_atom": 80}]}, {"point": "the products' complex", "molecules": "AlH₃O₃Cl⁻ + NH₃ + 3 H₂O", "free_energy_at_25_C_kJ_per_mol": {"ωB97M-V": -87.9, "PBE0-D3(BJ)": -89.1, "r²SCAN-D4": -88.6, "LC-ωPBE-D3(BJ)": -89.3, "CCSD(T)": -93.2, "ωB97M-V in C-PCM": -104.3}, "energy_without_thermal_terms_by_ωB97M-V_kJ_per_mol": -144.9, "centre": "Al2", "centre's_charge": 1.37, "centre's_neighbours": [{"atoms": "Al2–N5", "group": "NH₃, which leaves", "length_ang": 3.932, "bond_order": 0, "charge": -0.84, "hydrogen_bonds_accepted": 1}, {"atoms": "Al2–O1", "group": "OH", "length_ang": 1.764, "bond_order": 0.58, "charge": -0.96, "hydrogen_bonds_accepted": 1}, {"atoms": "Al2–O3", "group": "OH", "length_ang": 1.763, "bond_order": 0.58, "charge": -0.96, "hydrogen_bonds_accepted": 1}, {"atoms": "Al2–O4", "group": "OH", "length_ang": 1.747, "bond_order": 0.61, "charge": -0.97, "hydrogen_bonds_accepted": 1}, {"atoms": "Al2–Cl6", "group": "Cl", "length_ang": 2.211, "bond_order": 0.74, "charge": -0.52, "hydrogen_bonds_accepted": 0}]}], "barrier": {"at_25_C_kJ_per_mol": {"ωB97M-V": 39.6, "PBE0-D3(BJ)": 45.3, "r²SCAN-D4": 42.2, "LC-ωPBE-D3(BJ)": 41.6, "CCSD(T)": 40.0, "ωB97M-V in C-PCM": 35.6}, "range_over_the_methods_kJ_per_mol": 9.7, "that_range_as_percent_of_ωB97M-V's_barrier": 25, "by_ωB97M-V_it_runs": "from the reactants' complex to saddle 2", "its_parts_by_ωB97M-V_kJ_per_mol": {"energy_in_a_vacuum": 11.2, "the_continuum": 33.9, "zero_point_energy": -5.0, "thermal_enthalpy": 0.1, "minus_T_times_entropy": -0.7}, "the_same_rise_by_the_structures'_B3LYP-D4_kJ_per_mol": 48.4}, "rates": [{"celsius": 25, "barrier_by_ωB97M-V_kJ_per_mol": 39.6, "log10_of_the_rate_per_second_with_1_mol_per_L_of_etchant_with_its_parts_together": {"ωB97M-V": 5.9, "PBE0-D3(BJ)": 4.9, "r²SCAN-D4": 5.4, "LC-ωPBE-D3(BJ)": 5.5, "CCSD(T)": 5.8, "ωB97M-V in C-PCM": 6.6}}, {"celsius": 80, "barrier_by_ωB97M-V_kJ_per_mol": 39.5, "log10_of_the_rate_per_second_with_1_mol_per_L_of_etchant_with_its_parts_together": {"ωB97M-V": 7.0, "PBE0-D3(BJ)": 6.2, "r²SCAN-D4": 6.6, "LC-ωPBE-D3(BJ)": 6.6, "CCSD(T)": 7.0, "ωB97M-V in C-PCM": 7.5}}], "net_reaction": {"about": "That bond's reaction with the neutral reagent, between separate molecules in the continuum with no explicit water, each at 1 mol/L but for water, which is pure. Against eight measured equilibria, ωB97M-V's net reactions are 28 kJ/mol (109%) too favourable for the four in which HF replaces a borate's OH, and 6 (47%) off on average for the rest.", "smiles": "Cl + [NH2][Al-]([OH])([OH])[OH] >> N + [OH][Al-]([OH])([OH])[Cl]", "free_energy_at_25_C_kJ_per_mol": {"ωB97M-V": -126.3, "PBE0-D3(BJ)": -128.9, "r²SCAN-D4": -128.2, "LC-ωPBE-D3(BJ)": -127.0, "CCSD(T)": -126.1, "ωB97M-V in C-PCM": -131.5}, "energy_without_thermal_terms_by_ωB97M-V_kJ_per_mol": -134.1}, "other_saddles_or_held_points": {"about": "These are the structures' own B3LYP-D4 energies, with no thermal terms, above the reactants' complex. None is on the paths above.", "list": [{"between": ["the reactants' complex", "the products' complex"], "is_a_saddle": true, "energy_kJ_per_mol": 65.6, "changing_bonds_ang": ["Al–N 2.90"]}]}, "starts_in_the_search": 10702, "series": ["[M(OH)₃–NH₂]⁻, in which what changes is the element M", "[Al(OH)₃–NH₂]⁻ with each etchant"], "structures_ang": {"the separate cluster": ["N -0.769 0.861 0.921", "Al 0.223 -0.254 -0.141", "O -0.283 -1.943 0.098", "O 0.084 0.302 -1.828", "O 1.969 -0.392 0.179", "H -0.775 1.870 0.774", "H -0.891 0.688 1.918", "H -1.234 -2.110 0.071", "H -0.803 0.553 -2.120", "H 2.479 0.426 0.128"], "the reactants' complex": ["O -1.279 -2.612 1.288", "Al -0.751 -1.084 0.634", "O -1.870 0.261 0.759", "O 0.874 -0.726 1.210", "N -0.590 -1.232 -1.298", "Cl 0.780 1.365 -2.794", "O -0.755 2.547 -0.290", "O 1.218 2.011 1.671", "O 2.718 -0.247 -0.821", "H -2.208 -2.858 1.184", "H -2.206 0.491 1.636", "H 1.255 -1.304 1.885", "H 0.022 -2.009 -1.572", "H -0.200 -0.384 -1.755", "H -1.497 -1.410 -1.743", "H -1.219 1.744 0.055", "H -0.287 2.228 -1.094", "H 1.144 1.034 1.581", "H 0.576 2.338 1.003", "H 2.187 0.282 -1.453", "H 2.090 -0.436 -0.086"], "saddle 1": ["O -0.058 -1.634 0.409", "Al -0.198 -0.172 1.382", "O 0.563 1.269 0.706", "O -0.076 -0.371 3.113", "N -2.088 0.263 1.157", "Cl 3.051 -0.789 0.864", "O -0.414 -0.842 -2.209", "O -0.554 1.903 -1.664", "O 2.424 -0.716 -2.267", "H 0.874 -1.905 0.348", "H 1.517 1.116 0.584", "H 0.775 -0.633 3.489", "H -2.321 0.451 0.176", "H -2.366 1.097 1.687", "H 2.625 -0.733 -1.305", "H -0.362 -1.176 -1.278", "H -0.563 0.124 -2.103", "H -1.426 2.276 -1.469", "H -0.138 1.735 -0.774", "H -2.707 -0.496 1.464", "H 1.443 -0.769 -2.310"], "intermediate 1": ["O 0.947 -0.171 1.703", "Al -0.202 -0.779 0.474", "O 0.064 -2.370 -0.298", "O -1.611 0.212 0.001", "N 0.905 0.106 -0.987", "Cl -1.544 -1.868 2.267", "O -0.680 -2.386 -2.896", "O -0.931 2.874 0.089", "O 1.423 2.459 1.600", "H 0.718 -0.433 2.605", "H -0.368 -3.096 0.172", "H -2.394 0.040 0.542", "H 1.871 -0.233 -1.004", "H 0.520 -0.069 -1.920", "H 0.952 1.122 -0.874", "H -0.426 -2.394 -1.934", "H -1.459 -1.813 -2.936", "H -1.232 1.932 0.046", "H -0.090 2.820 0.593", "H 1.291 1.470 1.656", "H 2.247 2.575 1.103"], "saddle 2": ["O -1.407 0.013 0.060", "Al -0.092 -1.160 0.228", "O 1.397 -0.988 -0.712", "O 0.435 -0.722 1.879", "N -1.007 -1.676 -2.357", "Cl -0.747 -3.272 0.449", "O -1.349 2.568 0.866", "O 1.080 1.901 2.099", "O 2.596 1.452 -0.246", "H -1.410 1.615 0.573", "H 1.307 -1.167 -1.657", "H 1.106 -1.291 2.279", "H -0.957 -0.981 -3.107", "H -0.490 -2.495 -2.686", "H -1.985 -1.970 -2.298", "H -1.852 -0.023 -0.797", "H -2.078 2.685 1.493", "H 0.880 0.926 2.086", "H 0.254 2.291 1.735", "H 2.124 1.718 0.574", "H 2.195 0.574 -0.460"], "the products' complex": ["O 1.540 -0.818 -1.696", "Al -0.092 -1.032 -1.060", "O -1.158 0.159 -1.804", "O -0.102 -0.822 0.675", "N -2.529 -1.026 2.026", "Cl -0.803 -3.058 -1.586", "O -0.016 2.666 -1.455", "O 1.515 0.921 1.855", "O 2.480 1.565 -0.683", "H 0.889 2.390 -1.190", "H -1.357 0.050 -2.744", "H -0.972 -0.902 1.158", "H -3.192 -0.318 1.704", "H -2.977 -1.933 1.875", "H -2.447 -0.908 3.039", "H 2.184 -1.517 -1.518", "H -0.477 1.805 -1.601", "H 2.134 0.411 2.397", "H 0.902 0.240 1.445", "H 2.252 1.422 0.264", "H 2.224 0.705 -1.101"]}, "run_times": ["search by a learned potential (OrbMol-v2) plus a model of solvation, 6 runs (11 to 21 atoms): 124 to 1,309 s each on 16 vCPUs (AMD EPYC, Intel Xeon).", "convergence of saddles, with the descents to their ends, by B3LYP-D4 in C-PCM water, in PySCF, 3 runs (21 atoms): 302 to 467 s each on 8 vCPUs (AMD EPYC, Intel Xeon).", "relaxation of the lowest candidates by B3LYP-D4 in C-PCM water, in PySCF, 4 runs (21 atoms): 32 to 330 s each on 8 vCPUs (AMD EPYC, Intel Xeon).", "vibrations by B3LYP-D4 in C-PCM water, in PySCF, 5 runs (21 atoms): 348 to 417 s each on 16 vCPUs (AMD EPYC, Intel Xeon).", "def2-TZVPD single points in PySCF, in four functionals in SMD water, and in ωB97M-V also in C-PCM and a vacuum, 11 runs (2 to 21 atoms): 9 to 585 s each on 4 vCPUs (AMD EPYC, Intel Xeon).", "search by a learned potential (OrbMol-v2) plus a model of solvation, 4 runs (2 to 10 atoms): 9 to 145 s each on 4 vCPUs (AMD EPYC, Intel Xeon).", "relaxation of the lowest candidates by B3LYP-D4 in C-PCM water, in PySCF, 5 runs (2 to 11 atoms): 16 to 324 s each on 4 vCPUs (AMD EPYC, Intel Xeon).", "vibrations by B3LYP-D4 in C-PCM water, in PySCF, 5 runs (2 to 11 atoms): 7 to 170 s each on 4 vCPUs (AMD EPYC)."]}